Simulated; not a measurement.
{"formula": "CaSc4Se5", "space_group": "C2/m", "property": "optical response and colour of a metal", "method": {"name": "r²SCAN", "program": "dft", "known_error": "In our tests on 21 metals, its reflectance near 633 nm missed the measured one by 4 percentage points in the median, but by 19 to 28 in copper, TiN and AuAl₂, and in an earlier test by 38 in VN."}, "notes": ["The spectrum is that of independent particles, without local fields or spin–orbit coupling. The free electrons' damping isn't calculated, but taken as 0.1 eV. The transitions between bands are smeared by 0.1 eV, and their lifetimes, which would smooth peaks and dips, are left out.", "A reflectance is a flat surface's at normal incidence, and the colour is that of its mirror reflection in daylight. They and ε are means over polarisations. The film is free-standing and has that mean ε, and the sunlight is AM1.5G. The sphere is far smaller than the wavelength, and a value for a range is a mean over photon energy. The dip is the lowest clear local minimum from 390 to 750 nm, and its place is only rough.", "The lowest plasmon is taken as the first energy at which ε₁ rises through zero with an ε₂ under 2, or under 5 if that zero is sharp. The strongest peak of energy loss can lie far higher."], "structure": {"cell": {"a": 13.032, "b": 3.914, "c": 9.614, "beta": 119.45}, "sites": [["Ca", "2a", 0, 0, 0], ["Sc", "4i", 0.1934, 0, 0.7808], ["Sc", "4i", 0.4075, 0, 0.5943], ["Se", "2c", 0, 0, 0.5], ["Se", "4i", 0.2011, 0, 0.3103], ["Se", "4i", 0.3903, 0, 0.1018]], "relaxed_in": "r²SCAN", "starting_structure": "a calculated one from the Alexandria database"}, "values": {"unscreened_plasma_energy_of_free_electrons_eV": 3.11, "least_unscreened_plasma_energy_over_polarisations_eV": 2.19, "polarisation_of_plasmon_and_onset": "in the direction in which the crystal conducts best", "lowest_plasmon_eV": 2.17, "interband_onset_eV": null, "width_of_clear_window_above_plasmon_eV": 0.0, "reflectance_percent": {"450 nm": 9, "550 nm": 22, "633 nm": 50, "650 nm": 54}, "permittivity_at_633_nm": {"ε1": -2.6, "ε2": 2.7}, "dip_in_reflectance": {"wavelength_nm": 480, "reflectance_percent": 6}, "interband_ε2": {"0.5 eV": 25, "0.75 eV": 47, "1 eV": 27, "1.25 eV": 11, "1.5 eV": 5.7, "2 eV": 2.4, "3 eV": 1.3, "5 eV": 8.1}, "plasmonic_quality_−ε1/ε2_at_633_nm": 0.96, "colour_CIELAB": {"L*": 57, "a*": 26, "b*": 36, "C*": 45}, "sunlight_absorbed_by_an_opaque_piece_percent": 48, "daylight_through_a_10_nm_film_percent": 81, "width_of_hyperbolic_range_eV": 0.25, "absorption_of_a_small_sphere_in_water_um2_per_um3": {"400 to 700 nm": 26, "700 to 1350 nm": 14}, "mean_interband_ε2_from_800_to_2500_nm": 26}, "ground_state": {"method": "r²SCAN", "program": "dft", "energy_above_hull_meV_per_atom": 46, "magnetic_order": "none"}, "notes_on_the_results": {"notes": ["The free electrons' plasma energy is 3.11 eV (4.1 along b, 2.7 at 12° from a and 2.2 at 42° from c). The plasmon is given for light polarised in the direction in which the crystal conducts best. With the transitions between bands, the lowest plasmon lies at 2.17 eV, where that polarisation's ε₁ rises through zero and ε₂, with the free electrons' part, is 1.6.", "Up to 8 eV, the mean ε₂ of the transitions between bands has local peaks of 49 at 0.7 eV and 8.2 at 5.2 eV. For light polarised in the direction in which the crystal conducts best, the ε₂ of the transitions between bands is already over 1 at 0.3 eV, the lowest energy that is looked at, so no onset is given. But it falls under 1 higher up. Counting only energies below 5 eV, it stays there longest from 2.59 eV, and that stretch ends at 2.97 eV. It is over 1 at the plasmon, so no clear window, in which it would stay under 1, opens there.", "At 633 nm, by axis, ε is −4.2 + 3.5i at 43° from c, −1.9 + 2.6i at 13° from a and −1.6 + 1.9i along b. Depending on the polarisation, the reflectance runs from 44 to 61%, a contrast of 17 points.", "Between 0.5 and 5 eV, a small sphere of it in water absorbs with its most prominent peak at 1.84 eV, where its cross-section for each volume is 61 μm² per μm³ and ε is −2.7 + 2.1i for the polarisation that absorbs most. The sphere's plasmon needs ε₁ near −3.5 and a small ε₂.", "From 0.43 eV to 0.68 eV the crystal is hyperbolic: ε₁ is negative for one polarisation and positive for another, and in both larger in size than ε₂. The loss matters least at 0.52 eV, where ε is −54 + 27i along b and 38 + 26i at 59° from c. Its lower end is set by the positive ε₁, and just beyond it ε is 18 + 19i at 60° from c. Its upper end is set by the positive ε₁, and just beyond it ε is 46 + 47i nearly perpendicular to the ab plane."]}, "run_times": {"this_property": ["r²SCAN single point with independent-particle optics (10 atoms, 288 k-points, 155 bands, k·p interpolation between the k-points): 76 s on 16 vCPUs (AMD EPYC)."]}}